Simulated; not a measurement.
{"formula": "HfGa2", "space_group": "I4_1/amd", "property": "optical response and colour of a metal", "method": {"name": "r²SCAN", "program": "dft", "known_error": "In our tests on 21 metals, its reflectance near 633 nm missed the measured one by 4 percentage points in the median, but by 19 to 28 in copper, TiN and AuAl₂, and in an earlier test by 38 in VN."}, "notes": ["The spectrum is that of independent particles, without local fields or spin–orbit coupling. The free electrons' damping isn't calculated, but taken as 0.1 eV. The transitions between bands are smeared by 0.1 eV, and their lifetimes, which would smooth peaks and dips, are left out.", "A reflectance is a flat surface's at normal incidence, and the colour is that of its mirror reflection in daylight. They and ε are means over polarisations. The film is free-standing and has that mean ε, and the sunlight is AM1.5G. The sphere is far smaller than the wavelength, and a value for a range is a mean over photon energy. The dip is the lowest clear local minimum from 390 to 750 nm, and its place is only rough.", "The lowest plasmon is taken as the first energy at which ε₁ rises through zero with an ε₂ under 2, or under 5 if that zero is sharp. The strongest peak of energy loss can lie far higher. Over 8 eV ε₁ often grazes zero, so the plasmon can be many eV wide, and another zero could have counted. Its energy hasn't been tested against measurement."], "structure": {"origin_choice": 2, "cell": {"a": 4.032, "c": 25.369}, "sites": [["Hf", "8e", 0, 0.25, 0.2997], ["Ga", "8e", 0, 0.25, 0.1242], ["Ga", "8e", 0, 0.25, 0.7865]], "relaxed_in": "r²SCAN", "starting_structure": "a measured one from the Crystallography Open Database"}, "values": {"unscreened_plasma_energy_of_free_electrons_eV": 4.25, "least_unscreened_plasma_energy_over_polarisations_eV": 3.57, "polarisation_of_plasmon_and_onset": "across c", "lowest_plasmon_eV": 15.98, "interband_onset_eV": null, "reflectance_percent": {"450 nm": 57, "550 nm": 56, "633 nm": 53, "650 nm": 53}, "permittivity_at_633_nm": {"ε1": 5.8, "ε2": 24}, "dip_in_reflectance": {"wavelength_nm": 620, "reflectance_percent": 53}, "interband_ε2": {"0.5 eV": 59, "0.75 eV": 42, "1 eV": 35, "1.25 eV": 28, "1.5 eV": 28, "2 eV": 24, "3 eV": 20, "5 eV": 11}, "colour_CIELAB": {"L*": 79, "a*": -2, "b*": -2, "C*": 3}, "sunlight_absorbed_by_an_opaque_piece_percent": 41, "daylight_through_a_10_nm_film_percent": 16, "width_of_hyperbolic_range_eV": 0.0, "absorption_of_a_small_sphere_in_water_um2_per_um3": {"400 to 700 nm": 10, "700 to 1350 nm": 4.9}, "mean_interband_ε2_from_800_to_2500_nm": 37}, "ground_state": {"method": "r²SCAN", "program": "dft", "energy_above_hull_meV_per_atom": 0, "magnetic_order": "none"}, "notes_on_the_results": {"notes": ["The free electrons' plasma energy is 4.25 eV (4.5 across c and 3.6 along c). The plasmon is given for light polarised across c, where the crystal conducts best. That polarisation's ε₁ first rises through zero at 1.31 eV, but with an ε₂ of 21 that is too damped to count as a plasmon. The lowest zero that is sharp, or has little loss, is the plasmon at 15.98 eV.", "For light polarised across c, the ε₂ of the transitions between bands is already over 1 at 0.3 eV, the lowest energy that is looked at, so no onset is given. A clear window, in which it stays under 1 just above the plasmon, is looked for only where the plasmon lies under 5 eV.", "At 633 nm, by axis, ε is 7.9 + 20i across c and 1.8 + 32i along c. Depending on the polarisation, it reflects 49% across c and 60% along c, a contrast of 11 points.", "The absorption of a small sphere of it in water has no strong, clear peak between 0.5 and 5 eV, but rises to 50 μm² per μm³ by 5 eV. The sphere's plasmon needs ε₁ near −3.5 and a small ε₂.", "From 2.23 eV to 2.90 eV, ε₁ is negative for one polarisation and positive for another, and that is the widest of several such stretches. But to count as hyperbolic it has to be larger in size than ε₂ in both, and no such range is 0.05 eV wide. Within that stretch it comes nearest at 2.45 eV, where ε is 4.3 + 25i across c and −5.4 + 30i along c."]}, "run_times": {"this_property": ["r²SCAN single point with independent-particle optics (12 atoms, 288 k-points, 82 empty bands): 20 min on 4 vCPUs (AMD EPYC)."]}}